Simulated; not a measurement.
{"material": "amorphous SiO₂/largely crystalline HfO₂ with an oxide layer of 75% Gd and 25% V", "family": "dipole layers between amorphous silica and largely crystalline hafnia", "design": {"dopant": "V", "codopant": "Gd", "share": 75}, "added_cations_1e14_per_cm2": {"Gd": 5.44, "V": 1.81}, "method": "Learned potentials made this structure. NEP89 quenched the two films, and PET-MAD relaxed them, and then, with every mass set to 25 u, melted the middle of the stack at 5000 K, held it at 3200 K for 4.5 ps, cooled it to 1400 K in 9 ps and then to 100 K, and relaxed it. r²SCAN in VASP at 420 eV (PAW, Γ point, dipole correction) then relaxed it for up to 12 steps, towards 0.12 eV/Å. Atoms tagged 0 stayed where the potentials put them, and those tagged 2 moved as one body. A threshold shift is the vacuum step of a blank, which is the same stack with a layer of HfO₂, less this stack's. The learned potential is poor for open 4f shells, so it melted Y in place of Gd, and only the DFT relaxation tells the two apart. There Gd is trivalent, with its 4f electrons held in the core, so their levels are left out of the gap. Our DFT code has no PAW file of Eu, Gd or Yb with 4f in the core, so VASP calculated these cells. The undoped ones are our DFT code's.", "check_against_measurements": "This method missed its check: for six elements, differences between mean shifts were 0.32 V off, where 0.25 was allowed and predicting no change gives 0.44. That supports a large change's direction, and not its size. The other quantities are unchecked. Measured with Gd alone, in other stacks: about −0.35 V from a cap of unknown dose, though +0.11 V without the gate's silicon overlayer (Caraveo-Frescas et al., Applied Physics Letters, 2012). No measured shift was compared for V.", "limits": "There is no silicon channel, gate metal or fixed charge, and the layer was put at the interface by hand. The potentials have no explicit long-range electrostatics. PET-MAD's energies favour large dipoles more than r²SCAN's do, so it probably exaggerates differences between layers. The slab's free faces can set its gap. The melt's height is fixed by an assumed volume for each oxide, which the added thickness mostly repeats.", "note": "This is one small glass. Its step scatters from glass to glass by 0.6 to 1.2 V, depending on the layer, so only the mean of many is a prediction. A state's shares are of its weight inside VASP's PAW spheres, and another division would give other shares.", "zero_of_the_shifts": "The blank only adds HfO₂ to HfO₂, which should shift nothing, yet its vacuum step lies 0.26 ± 0.05 V from that of the stack with no layer, for an unknown cause. So the zero of these shifts is unsure by about that much, and those from the blank were mostly more negative than the measured ones.", "threshold_shift_of_all_cells_V": {"mean": -0.349, "standard_error": 0.066, "cells": 128, "mean_from_the_stack_with_no_layer": -0.084}, "r2SCAN": {"vacuum_step_hafnia_less_silica_eV": 0.274, "slab_gap_eV": 2.145, "highest_filled_state_shares": {"Si": 0.0, "O": 0.93, "Hf": 0.07, "Gd": 0.0, "V": 0.0}, "lowest_empty_state_shares": {"Si": 0.0, "O": 0.17, "Hf": 0.04, "Gd": 0.03, "V": 0.76}, "threshold_shift_V": -2.139, "largest_force_left_eV_per_angstrom": 0.072, "dopants": {"Gd": {"effective_coordination_number": 5.73, "oxygen_bond_angstrom": 2.307, "share_of_its_oxygens_on_Si": 0.26, "share_of_its_oxygens_on_Hf": 0.74}, "V": {"effective_coordination_number": 4.07, "oxygen_bond_angstrom": 1.744, "share_of_its_oxygens_on_Si": 0.0, "share_of_its_oxygens_on_Hf": 0.67}}, "Si_O_Si_bridges": 43, "oxygens_on_one_Si": 9, "O_O_bonds": 0}, "structure_from_the_learned_potentials": {"cell_angstrom": [10.5, 10.5, 30.0], "elements": "Si O O O O Si O Si O O O O O O O O Si O O O O Si Si O Si Si Si Si O O O O O O O O O Si O O O Si Si O O O Si O Si Si Si Si O O Si O O O O O O O Si Si O O Si Si O Si O O O O O O O Hf O O O O O O Hf Hf Hf Hf Hf Hf Hf O O Hf Hf Hf Hf Hf Hf Hf Hf Hf Hf O O O O O Hf O O O Hf O O Hf O O O O O O O O O O O O O Hf O O Hf O O O O O Hf O O O O O O O Gd O O O O O Gd O Gd Gd O O V O O Gd Gd O O V", "tags": "0000011001100101111111111000100010000001101111100111010010010100111111102211121211121211122221211111122122122111212211122212221222112222111221121111111111111111111111", "positions_angstrom": [[9.438, 1.567, 7.595], [3.667, 6.087, 7.754], [10.252, 8.343, 5.974], [7.912, 2.169, 7.748], [0.241, 3.894, 8.876], [0.004, 7.118, 12.015], [10.479, 0.46, 11.421], [0.986, 3.529, 7.502], [6.335, 0.138, 7.509], [7.051, 4.738, 10.771], [3.547, 2.282, 15.25], [3.45, 8.221, 9.277], [4.907, 9.695, 5.617], [1.742, 2.272, 10.844], [9.073, 8.654, 8.474], [3.524, 4.072, 11.789], [2.696, 2.669, 12.122], [5.845, 0.377, 11.738], [0.698, 6.044, 10.963], [5.956, 2.979, 16.186], [0.826, 7.828, 13.183], [6.337, 6.167, 10.812], [9.23, 9.962, 11.502], [9.133, 6.529, 12.565], [10.269, 5.026, 9.991], [6.342, 1.71, 7.864], [2.511, 9.424, 8.687], [1.383, 8.343, 6.178], [8.878, 9.72, 13.01], [2.467, 2.821, 7.625], [5.47, 8.047, 7.558], [5.261, 2.635, 7.048], [7.978, 4.225, 13.268], [9.355, 0.16, 6.814], [1.267, 4.969, 6.828], [10.402, 2.577, 6.739], [9.43, 6.233, 9.214], [3.481, 10.419, 6.029], [10.253, 1.352, 8.989], [1.839, 10.367, 9.776], [5.261, 6.31, 9.643], [2.72, 5.62, 6.508], [5.059, 2.754, 14.867], [8.043, 10.442, 10.504], [6.104, 1.689, 9.481], [9.906, 7.27, 18.362], [4.293, 5.066, 12.85], [7.583, 8.795, 6.229], [6.082, 9.27, 6.694], [6.886, 1.102, 10.778], [4.91, 0.465, 13.05], [8.812, 7.632, 9.685], [2.229, 6.995, 5.744], [3.651, 1.416, 12.534], [9.071, 9.065, 6.885], [2.196, 9.582, 5.459], [3.532, 8.366, 18.681], [1.453, 8.596, 7.784], [3.56, 4.339, 5.841], [7.388, 7.396, 10.436], [3.37, 10.364, 7.669], [9.784, 8.38, 10.897], [4.518, 7.212, 8.566], [3.714, 2.834, 6.528], [5.464, 6.132, 12.228], [9.495, 4.077, 11.031], [2.158, 3.104, 15.027], [8.045, 3.848, 11.723], [5.716, 1.38, 14.22], [0.835, 1.072, 10.198], [7.647, 2.297, 11.536], [3.457, 1.497, 5.598], [0.234, 9.783, 22.515], [3.738, 2.009, 22.723], [0.769, 9.454, 18.621], [5.024, 4.981, 18.811], [7.347, 3.555, 18.659], [7.237, 0.537, 24.103], [5.343, 3.163, 20.919], [7.233, 9.783, 22.516], [8.225, 4.756, 16.151], [8.832, 5.887, 20.507], [1.943, 3.268, 20.876], [5.485, 6.944, 24.534], [8.773, 2.11, 19.133], [3.736, 0.535, 24.102], [9.933, 3.746, 16.572], [6.956, 10.142, 20.262], [3.465, 4.91, 17.558], [1.985, 8.374, 22.999], [8.986, 3.127, 23.019], [8.984, 4.501, 24.488], [1.987, 1.687, 24.539], [1.477, 7.557, 18.974], [5.486, 8.374, 22.999], [0.347, 10.348, 20.375], [6.516, 4.813, 17.277], [8.659, 5.765, 14.379], [9.92, 9.252, 14.684], [3.66, 2.35, 20.118], [3.753, 9.562, 20.438], [7.235, 5.794, 24.113], [3.735, 5.794, 24.113], [5.528, 8.667, 20.892], [8.985, 6.943, 24.534], [5.484, 9.748, 24.466], [8.923, 2.077, 16.919], [1.983, 4.501, 24.488], [5.486, 3.126, 23.02], [1.912, 8.62, 20.824], [7.578, 8.675, 19.04], [2.411, 0.647, 20.283], [0.235, 5.793, 24.112], [7.36, 6.311, 18.356], [3.733, 4.534, 22.534], [0.236, 0.537, 24.102], [0.187, 1.416, 19.052], [5.726, 8.946, 16.597], [10.264, 4.014, 18.471], [0.234, 4.535, 22.532], [5.485, 4.502, 24.487], [7.236, 4.536, 22.533], [9.401, 8.459, 20.783], [0.236, 2.012, 22.723], [8.988, 9.746, 24.467], [1.984, 6.943, 24.532], [3.265, 8.153, 15.846], [3.736, 7.257, 22.717], [0.234, 7.257, 22.715], [8.986, 8.373, 22.999], [7.229, 0.807, 18.582], [9.046, 3.26, 20.844], [1.987, 3.126, 23.019], [8.986, 1.686, 24.541], [7.235, 7.257, 22.716], [7.237, 2.011, 22.724], [9.757, 7.429, 15.448], [4.895, 5.663, 16.336], [0.306, 4.387, 20.414], [5.488, 1.686, 24.541], [1.986, 9.748, 24.467], [3.164, 3.02, 18.318], [8.83, 0.51, 20.534], [3.731, 9.782, 22.514], [7.108, 6.963, 14.965], [4.694, 9.506, 13.629], [7.88, 7.926, 16.842], [10.488, 4.965, 14.958], [1.287, 6.036, 20.146], [0.974, 2.474, 15.928], [5.013, 0.59, 20.043], [2.496, 4.538, 15.684], [7.103, 0.959, 16.467], [1.808, 3.057, 13.436], [1.399, 0.717, 17.303], [5.05, 7.563, 14.52], [5.056, 4.009, 13.841], [3.571, 0.08, 17.159], [8.764, 7.33, 19.609], [0.866, 10.099, 15.565], [2.054, 6.362, 17.452], [6.754, 4.767, 20.326], [1.593, 6.521, 15.109], [8.409, 9.826, 15.858], [3.424, 6.147, 13.675], [4.065, 9.003, 17.078]]}, "structure_after_r2SCAN": {"cell_angstrom": [10.5, 10.5, 30.0], "elements": "Si O O O O Si O Si O O O O O O O O Si O O O O Si Si O Si Si Si Si O O O O O O O O O Si O O O Si Si O O O Si O Si Si Si Si O O Si O O O O O O O Si Si O O Si Si O Si O O O O O O O Hf O O O O O O Hf Hf Hf Hf Hf Hf Hf O O Hf Hf Hf Hf Hf Hf Hf Hf Hf Hf O O O O O Hf O O O Hf O O Hf O O O O O O O O O O O O O Hf O O Hf O O O O O Hf O O O O O O O Gd O O O O O Gd O Gd Gd O O V O O Gd Gd O O V", "tags": "0000011001100101111111111000100010000001101111100111010010010100111111102211121211121211122221211111122122122111212211122212221222112222111221121111111111111111111111", "positions_angstrom": [[9.438, 1.567, 7.595], [3.667, 6.087, 7.754], [10.252, 8.343, 5.974], [7.912, 2.169, 7.748], [0.241, 3.894, 8.876], [-0.075, 7.102, 12.004], [10.423, 0.408, 11.399], [0.986, 3.529, 7.502], [6.335, 0.138, 7.509], [7.035, 4.683, 10.698], [3.316, 2.191, 15.143], [3.45, 8.221, 9.277], [4.907, 9.695, 5.617], [1.652, 2.266, 10.769], [9.073, 8.654, 8.474], [3.419, 4.023, 11.676], [2.586, 2.644, 12.049], [5.766, 0.363, 11.683], [0.666, 6.029, 10.977], [5.707, 2.92, 16.104], [0.709, 7.85, 13.164], [6.308, 6.103, 10.789], [9.157, 9.934, 11.489], [9.055, 6.484, 12.519], [10.254, 5.014, 9.995], [6.342, 1.71, 7.864], [2.511, 9.424, 8.687], [1.383, 8.343, 6.178], [8.772, 9.718, 12.988], [2.467, 2.821, 7.625], [5.47, 8.047, 7.558], [5.261, 2.635, 7.048], [7.875, 4.173, 13.215], [9.355, 0.16, 6.814], [1.267, 4.969, 6.828], [10.402, 2.577, 6.739], [9.43, 6.233, 9.214], [3.481, 10.419, 6.029], [10.253, 1.352, 8.989], [1.817, 10.338, 9.78], [5.25, 6.281, 9.613], [2.72, 5.62, 6.508], [4.829, 2.673, 14.784], [7.981, 10.391, 10.461], [6.075, 1.692, 9.466], [9.576, 7.188, 18.273], [4.168, 5.001, 12.762], [7.583, 8.795, 6.229], [6.082, 9.27, 6.694], [6.844, 1.066, 10.756], [4.755, 0.407, 12.943], [8.773, 7.618, 9.671], [2.229, 6.995, 5.744], [3.522, 1.37, 12.416], [9.071, 9.065, 6.885], [2.196, 9.582, 5.459], [3.185, 8.35, 18.56], [1.453, 8.596, 7.784], [3.56, 4.339, 5.841], [7.351, 7.35, 10.411], [3.37, 10.364, 7.669], [9.717, 8.36, 10.892], [4.518, 7.212, 8.566], [3.714, 2.834, 6.528], [5.392, 6.028, 12.17], [9.47, 4.046, 11.009], [1.922, 3.018, 14.946], [8.012, 3.798, 11.678], [5.505, 1.3, 14.152], [0.792, 1.026, 10.194], [7.651, 2.236, 11.498], [3.457, 1.497, 5.598], [-0.168, 9.706, 22.394], [3.336, 1.932, 22.603], [0.386, 9.366, 18.534], [4.731, 4.89, 18.677], [7.018, 3.451, 18.526], [6.835, 0.46, 23.983], [4.946, 3.088, 20.812], [6.831, 9.706, 22.396], [7.988, 4.76, 16.095], [8.538, 5.791, 20.451], [1.551, 3.178, 20.766], [5.083, 6.867, 24.414], [8.404, 2.005, 19.043], [3.334, 0.458, 23.982], [9.632, 3.625, 16.488], [6.575, 10.05, 20.18], [3.186, 4.838, 17.466], [1.583, 8.297, 22.879], [8.584, 3.05, 22.899], [8.582, 4.424, 24.368], [1.584, 1.61, 24.418], [1.126, 7.488, 18.88], [5.084, 8.297, 22.879], [-0.072, 10.239, 20.277], [6.242, 4.728, 17.173], [8.505, 5.725, 14.329], [9.781, 9.218, 14.681], [3.282, 2.273, 20.043], [3.383, 9.494, 20.343], [6.832, 5.716, 23.993], [3.333, 5.717, 23.993], [5.14, 8.587, 20.784], [8.582, 6.866, 24.414], [5.082, 9.671, 24.346], [8.594, 1.992, 16.826], [1.581, 4.424, 24.368], [5.084, 3.049, 22.9], [1.54, 8.543, 20.709], [7.216, 8.58, 18.976], [2.053, 0.554, 20.03], [-0.167, 5.716, 23.992], [7.065, 6.214, 18.317], [3.331, 4.457, 22.414], [-0.166, 0.46, 23.982], [-0.202, 1.329, 19.001], [5.504, 8.86, 16.51], [9.954, 3.914, 18.366], [-0.168, 4.458, 22.412], [5.083, 4.425, 24.367], [6.834, 4.458, 22.413], [9.043, 8.386, 20.677], [-0.166, 1.935, 22.603], [8.586, 9.669, 24.347], [1.582, 6.866, 24.412], [3.037, 8.115, 15.724], [3.333, 7.18, 22.597], [-0.168, 7.18, 22.595], [8.584, 8.296, 22.879], [6.861, 0.709, 18.501], [8.652, 3.185, 20.721], [1.585, 3.049, 22.899], [8.584, 1.609, 24.421], [6.833, 7.18, 22.596], [6.835, 1.934, 22.604], [9.599, 7.364, 15.361], [4.636, 5.592, 16.233], [-0.076, 4.322, 20.318], [5.086, 1.609, 24.421], [1.584, 9.671, 24.347], [2.822, 2.94, 18.224], [8.44, 0.416, 20.445], [3.328, 9.705, 22.394], [6.94, 6.912, 14.842], [4.499, 9.434, 13.453], [7.68, 7.836, 16.768], [10.268, 4.868, 14.918], [0.939, 5.938, 20.007], [0.72, 2.404, 15.836], [4.653, 0.513, 19.986], [2.292, 4.446, 15.598], [6.785, 0.811, 16.374], [1.651, 3.012, 13.336], [1.224, 0.721, 17.378], [4.865, 7.504, 14.435], [4.877, 3.915, 13.751], [3.407, 0.06, 17.024], [8.4, 7.221, 19.522], [0.692, 10.032, 15.615], [1.804, 6.312, 17.371], [6.427, 4.673, 20.222], [1.398, 6.456, 15.06], [8.231, 9.749, 15.788], [3.265, 6.07, 13.551], [3.824, 8.952, 16.986]]}, "run_times": ["melt and quench of 2 cells with the learned potential PET-MAD, 64 runs (166 atoms): 2,123 to 7,068 s each on 4 vCPUs (AMD EPYC, Intel Xeon).", "r²SCAN relaxation in VASP, 128 runs (166 atoms): 1,186 to 7,533 s each on 16 vCPUs (AMD EPYC, Intel Xeon).", "HSE06 single point in VASP, 4 runs (166 atoms): 1,596 to 2,105 s each on 16 vCPUs (AMD EPYC)."]}